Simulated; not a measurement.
{"formula": "LaNpO2I2", "space_group": "P4mm", "property": "band gap", "method": {"name": "HSE06, without phonons or spin–orbit coupling", "program": "dft", "known_error": "We have no test on such magnets, and in our tests on four magnetic dioxides of actinides HSE06 missed the measured gap by 0.3 eV on average."}, "notes": ["Whether the gap is direct is judged in the zone of the magnetic cell, which is twice as large as the crystal's primitive cell and folds its bands.", "Spin–orbit coupling, which is left out, splits a partly filled f shell, and may change this gap markedly.", "The remaining notes are on the crystal's structure and ground state.", "A partly filled 5f shell has several states in r²SCAN, and a calculation can end in one that is up to 0.1 eV per atom above the lowest, with another gap and another ranking of the magnetic orders.", "The ground state's moments on neptunium are the spins alone, without the orbital moments that spin–orbit coupling brings. The real moments on neptunium, and their order, may be quite different, or they may vanish.", "r²SCAN puts the filled 5f levels of neptunium too high and the empty ones too low, so the real gap may be much wider than r²SCAN's, as it was by 1.5 to 2 eV in our tests of three dioxides.", "r²SCAN+rVV10 can choose the wrong magnetic order, or give one to a crystal that really has none."], "caution": "Some of these results are doubtful; see the notes after them.", "structure": {"cell": {"a": 4.093, "c": 9.147}, "sites": [["La", "1a", 0, 0, 0], ["Np", "1b", 0.5, 0.5, 0.2624], ["O", "2c", 0.5, 0, 0.1325], ["I", "1a", 0, 0, 0.458], ["I", "1b", 0.5, 0.5, 0.7938]], "relaxed_in": "r²SCAN+rVV10", "starting_structure": "a calculated one from the Open Quantum Materials Database"}, "values": {"band_gap_eV": 3.05, "gap_type": "indirect", "least_direct_gap_eV": 3.15, "band_gap_with_spin_orbit_eV": null}, "ground_state": {"method": "r²SCAN+rVV10", "program": "dft", "energy_above_hull_meV_per_atom": 30, "band_gap_eV": 1.35, "band_gap_with_spin_orbit_eV": 1.21, "magnetic_order": "antiferromagnetic"}, "notes_on_the_results": {"notes": ["HSE06's state is the lower of two that were found with the d or f orbitals filled differently, by 9 meV per atom.", "HSE06 with spin–orbit coupling isn't set up here for magnets. The change that the coupling makes in r²SCAN+rVV10 would leave a gap of 2.91 eV, but what it does to this partly filled shell there needn't hold in HSE06."]}, "run_times": {"this_property": ["HSE06 single point with band energies, 2 runs (12 atoms, 32 k-points, bands at 2 k-points, spin-polarised): 8.0 to 26 min each on 16 vCPUs (Intel Xeon).", "PBEsol+U single point, 2 runs (12 atoms, 8 k-points, spin-polarised): 14 to 33 s each on 4 vCPUs (Intel Xeon).", "PBEsol+U search for the lowest filling of the orbitals (12 atoms, 8 k-points, spin-polarised, light settings): 4.5 min on 4 vCPUs (Intel Xeon).", "Together these used 9.4 vCPU-hours."]}}